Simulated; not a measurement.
{"formula": "LuAlB4", "space_group": "Pbam", "property": "plasma frequency and Fermi velocity", "method": {"name": "r²SCAN", "program": "The DFT code and BoltzTraP2 26.3.1", "known_error": "In our tests on 28 metals, its plasma frequencies missed the measured ones by 13% in the median and were mostly too high, most of all in the magnets Fe and FeSn, at 1.7 and 2.6 times the measured."}, "notes": ["BoltzTraP2 interpolated the bands from 2622 irreducible k-points. The sums over the Fermi surface are at 300 K, without spin–orbit coupling. The plasma frequency is Drude's, unscreened. All electrons are taken to have one mean free path λ, which isn't calculated. Correlations that make electrons heavier are left out."], "structure": {"cell": {"a": 5.883, "b": 11.403, "c": 3.493}, "sites": [["Lu", "4g", 0.1303, 0.1503, 0], ["Al", "4g", 0.1382, 0.4102, 0], ["B", "4h", 0.0253, 0.6935, 0.5], ["B", "4h", 0.1146, 0.5476, 0.5], ["B", "4h", 0.1324, 0.9694, 0.5], ["B", "4h", 0.2084, 0.8126, 0.5]], "relaxed_in": "r²SCAN", "starting_structure": "a measured one from the Crystallography Open Database"}, "values": {"plasma_frequency_eV": 4.09, "rms_fermi_velocity_1e5_m_per_s": 7.32, "resistivity_times_mean_free_path_1e-16_ohm_m2": 23.2, "lowest_plasma_frequency_eV": 3.12, "highest_plasma_frequency_eV": 5.44, "resistivity_times_mean_free_path_along_best_axis_1e-16_ohm_m2": 14.3, "resistivity_times_mean_free_path_along_worst_axis_1e-16_ohm_m2": 34.4}, "ground_state": {"method": "r²SCAN", "program": "dft", "energy_above_hull_meV_per_atom": 0, "magnetic_order": "none"}, "notes_on_the_results": {"notes": ["The plasma frequency is 5.44 eV along c, 3.31 along a and 3.12 along b, with a root mean square of 4.09. On their own k-mesh, these sums have 0.12 states per eV and atom at the Fermi level.", "The resistivity times λ is 14.3 × 10⁻¹⁶ Ω m² along c, 33.1 along a and 34.4 along b, with a harmonic mean of 23.2."]}, "run_times": {"this_property": ["r²SCAN single point with band energies, 13 runs (24 atoms, 210 k-points): from 11 s (bands at 66 k-points) to 35 s (bands at 656 k-points) on 16 vCPUs (AMD EPYC), summing to 5.0 min.", "BoltzTraP2, band interpolation and Boltzmann transport, 5 runs (24 atoms, 6 bands): from 7 s (66 irreducible k-points) to 46 s (2,622 irreducible k-points) on 4 vCPUs (AMD EPYC), summing to 78 s.", "Together these used 86 vCPU-minutes."]}}